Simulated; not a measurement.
{"formula": "KTlPaBr6", "space_group": "P-31c", "property": "relaxed structure and formation energy", "method": {"name": "r²SCAN+rVV10", "program": "dft", "known_error": "On compounds of Pa to Cm in our tests, with or without rVV10, it missed over 50 measured formation enthalpies by 0.07 to 0.08 eV per atom and 147 volumes by 2.2% on average. Its competing phases and elements may have used any of our builds. Put on one zero, their energies agreed within 0.13 meV per atom in nine of ten, but about one magnetic run in fifty ended in another state."}, "notes": ["A learned potential took the relaxation's first steps, and DFT finished it. No distortion of lower symmetry was looked for, except any that an order of spins or orbitals brings, so the crystal may be unstable against one.", "The values with spin–orbit coupling rest on a further run, with no atom moved and the spins started along c. All the others leave it out. With Pa to Cm we haven't tested the coupling's effect on the formation energy against measurement, and it can differ much between functionals and between programs.", "The hull is built from a list of measured and predicted phases of these elements, in the same method. Most of those were relaxed by a learned potential and then loosely by DFT, which in a few left the potential's cell as it was.", "In our tests the cohesive energies of Th to Cm missed by up to 1 eV per atom.", "Without spin–orbit coupling, which lowers free atoms of Tl, Pb, Bi and Po, the cohesive energy is too high.", "Our list of phases has no other structure of this formula, so none was compared.", "Few compounds of Pa have been made, so a missing competing phase is likelier than usual.", "A partly filled 5f shell has several states in r²SCAN, and a calculation can end in one that is up to 0.1 eV per atom above the lowest, with another gap and another ranking of the magnetic orders.", "The moments on protactinium are the spins alone, without the orbital moment, which opposes the spin and is usually as large or larger. The real moments on protactinium, and their order, may be quite different, or they may vanish.", "Protactinium has no stable isotope, so this crystal is radioactive.", "With spin–orbit coupling a gap in r²SCAN+rVV10 is usually too narrow, so it needn't be nearer the real one than the gap without.", "r²SCAN+rVV10 can choose the wrong magnetic order, or give one to a crystal that really has none."], "caution": "Some of these results are doubtful; see the notes after them.", "values": {"formation_energy_eV_per_atom": -1.593, "energy_above_hull_meV_per_atom": 45, "cohesive_energy_eV_per_atom": 3.71, "band_gap_eV": 1.23, "gap_is_direct": true, "least_direct_gap_eV": 1.23, "density_g_per_cm3": 4.53, "volume_Å3_per_atom": 38.89, "magnetic_order": "ferromagnetic", "kind_of_order_is_decided_in_this_method": false, "net_moment_μB_per_formula_unit": 1.0, "formation_energy_with_spin_orbit_eV_per_atom": -1.57, "band_gap_with_spin_orbit_eV": 0.94, "dimensions_of_bonding": 3, "is_polar": false, "nearest_neighbours_Å": {"Pa–Br": 2.81, "K–Br": 3.25, "Tl–Br": 3.28}, "neighbours": {"K": "6 Br at 3.25 Å [KBr₆ octahedron, angles 74 to 98°]", "Tl": "6 Br at 3.28 Å [TlBr₆ octahedron, angles 81 to 99°]", "Pa": "6 Br at 2.81 Å [PaBr₆ octahedron]", "Br": "1 Pa at 2.81 Å, 1 K at 3.25 Å and 1 Tl at 3.28 Å"}, "lowest_mixture_of_other_formulas": [{"formula": "K2PaBr6", "space_group": "P2_1/c", "share_of_atoms": 0.5, "formation_energy_eV_per_atom": -1.873, "structure_is_from": "Alexandria"}, {"formula": "Tl2PaBr6", "space_group": "P2_1/c", "share_of_atoms": 0.5, "formation_energy_eV_per_atom": -1.403, "structure_is_from": "Alexandria"}], "energy_above_that_mixture_meV_per_atom": 45}, "structure": {"cell": {"a": 7.969, "c": 12.731}, "sites": [["K", "2c", "1/3", "2/3", 0.25], ["Tl", "2b", 0, 0, 0], ["Pa", "2d", "2/3", "1/3", 0.25], ["Br", "12i", 0.0423, 0.3803, 0.6238]], "relaxed_in": "r²SCAN+rVV10", "before_relaxation": {"source": "a calculated one from the Alexandria database", "space_group": "P-31c", "cell": {"a": 8.088, "c": 13.484}, "sites": [["K", "2c", "1/3", "2/3", 0.25], ["Tl", "2b", 0, 0, 0], ["Pa", "2d", "2/3", "1/3", 0.25], ["Br", "12i", 0.0477, 0.3817, 0.6299]]}}, "notes_on_the_results": {"notes": ["Another state ties with parallel spins, which are shown by convention.", "Through its 6 Br, Tl shares corners with 6 Pa. Through its 6 Br, Pa shares corners with 6 Tl. That count leaves out K.", "The formation energy is relative to bcc K, hcp Tl, tetragonal Pa and solid Br₂.", "The magnetic order is undecided, since the lowest states are too close to rank with confidence. The spins lie 7.9 Å or more apart and hardly couple, so they would be paramagnetic at all but the lowest temperatures.", "The band gap is direct, at a point near k = (0.33, 0.33, 0.44). Both edges of the gap belong to the majority spin. The valence bands are as high at Γ, to within 0.01 eV. r²SCAN puts the filled 5f levels of protactinium too high and the empty ones too low, so the real gap may be much wider than r²SCAN's, as it was by 1.5 to 2 eV in our tests of three dioxides. Here k is in the reciprocal axes of the conventional cell."]}, "run_times": {"relaxation_and_ground_state": ["The learned potential PET-MAD, first guess at the structure, which DFT may not use (18 atoms): 13 s on 4 vCPUs (AMD EPYC).", "r²SCAN+rVV10 single point, 4 runs (18 atoms): from 10 s (12 k-points, light settings) to 30 s (12 k-points, spin-polarised, light settings) on 4 vCPUs (Intel Xeon), summing to 90 s.", "r²SCAN+rVV10 single point, 4 runs (spin-polarised, light settings): from 11 s (36 atoms, 6 k-points) to 33 s (36 atoms, 16 k-points) on 16 vCPUs (Intel Xeon), summing to 78 s.", "r²SCAN+rVV10 relaxation, 3 runs (18 atoms, spin-polarised): from 9 s to 50 s (both of those: 75 k-points, 2 steps) on 16 vCPUs, summing to 92 s.", "r²SCAN+rVV10 single point with band energies, 3 runs (18 atoms, spin-polarised): from 15 s (12 k-points, bands at 10 k-points) to 31 s (75 k-points, bands at 33 k-points) on 16 vCPUs (Intel Xeon), summing to 63 s.", "r²SCAN+rVV10+SOC single point with band energies, 2 runs (18 atoms, 12 k-points): 15 s (bands at 10 k-points) and 18 s (with a search for the band edges over many further k-points) on 16 vCPUs (AMD EPYC).", "Together these used 78 vCPU-minutes."]}}